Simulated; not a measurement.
{"formula": "CsGeI3", "space_group": "C2/m", "property": "electric field gradients and quadrupole couplings", "method": {"name": "r²SCAN+rVV10", "program": "dft", "known_error": "In our tests on 74 crystals, 83 quadrupole couplings of various elements lay typically 10% from the measured ones, and within 25% four times in five, though small ones can be far off."}, "notes": ["The gradients are for atoms at rest. Vzz is the tensor's principal value of largest size. A coupling is the size of eQVzz/h, for the isotope's tabulated quadrupole moment Q (Stone, IAEA, INDC(NDS)-0833, 2021). A site's number counts its element's sites in the structure's order.", "Spin–orbit coupling is left out, which can move the gradients at and beside I. In our tests it moved some heavy elements' by next to nothing, and Bi's in Bi₂Se₃ by over half.", "The remaining notes are on the crystal's structure and ground state.", "The gap of a halide in r²SCAN+rVV10 is typically 25 to 35% too narrow, by our tests."], "values": {"sites": {"Cs": {"Vzz_1e21_V_per_m2": 2.52, "asymmetry": 0.01, "isotope": "133Cs", "quadrupole_coupling_size_MHz": 0.209, "highest_NQR_line_MHz": 0.045}, "Ge1": {"Vzz_1e21_V_per_m2": -1.39, "asymmetry": 0.08, "isotope": "73Ge", "quadrupole_coupling_size_MHz": 6.58, "highest_NQR_line_MHz": 1.1}, "Ge2": {"Vzz_1e21_V_per_m2": -1.39, "asymmetry": 0.07, "isotope": "73Ge", "quadrupole_coupling_size_MHz": 6.58, "highest_NQR_line_MHz": 1.1}, "I1": {"Vzz_1e21_V_per_m2": -24.3, "asymmetry": 0.65, "Vzz_axis": "along b", "isotope": "127I", "quadrupole_coupling_size_MHz": 405, "highest_NQR_line_MHz": 114}, "I2": {"Vzz_1e21_V_per_m2": -24.3, "asymmetry": 0.65, "Vzz_axis": "at 90° to its shortest bond (to Ge)", "isotope": "127I", "quadrupole_coupling_size_MHz": 405, "highest_NQR_line_MHz": 114}}}, "structure": {"cell": {"a": 14.208, "b": 8.207, "c": 7.096, "beta": 90.65}, "sites": [["Cs", "4i", 0.3334, 0, 0.25], ["Ge", "2a", 0, 0, 0], ["Ge", "2c", 0, 0, 0.5], ["I", "4i", 0.1692, 0, 0.7539], ["I", "8j", 0.0846, 0.2537, 0.2519]], "relaxed_in": "r²SCAN+rVV10", "starting_structure": "a calculated one from the Alexandria database"}, "ground_state": {"method": "r²SCAN+rVV10", "program": "dft", "energy_above_hull_meV_per_atom": 0, "magnetic_order": "none"}, "notes_on_the_results": {"notes": ["By Löwdin's projections, I1's p orbital along the axis of Vzz holds 1.87 electrons, and the two across it 1.68 each on average; I2's p orbital along the axis of Vzz holds 1.87 electrons, and the two across it 1.68 each on average. These counts move charge from anions to cations, so they compare only between sites with like neighbours, and to about 0.03 electron. In our tests an imbalance of under 0.2 electron followed the gradient poorly."]}, "run_times": {"this_property": ["r²SCAN+rVV10 single point with electric field gradients (10 atoms, 90 k-points): 12 s on 16 vCPUs (Intel Xeon).", "r²SCAN+rVV10 single point (10 atoms, 90 k-points): 14 s on 16 vCPUs (Intel Xeon).", "Together these used 6.9 vCPU-minutes."]}}